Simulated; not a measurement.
{"formula": "LaPtZn", "space_group": "Pnma", "property": "optical response and colour of a metal", "method": {"name": "r²SCAN", "program": "dft", "known_error": "In our tests on 21 metals, its reflectance near 633 nm missed the measured one by 4 percentage points in the median, but by 19 to 28 in copper, TiN and AuAl₂, and in an earlier test by 38 in VN."}, "notes": ["The spectrum is that of independent particles, without local fields or spin–orbit coupling. The free electrons' damping isn't calculated, but taken as 0.1 eV. The transitions between bands are smeared by 0.1 eV, and their lifetimes, which would smooth peaks and dips, are left out.", "A reflectance is a flat surface's at normal incidence, and the colour is that of its mirror reflection in daylight. They and ε are means over polarisations. The film is free-standing and has that mean ε, and the sunlight is AM1.5G. The sphere is far smaller than the wavelength, and a value for a range is a mean over photon energy. The dip is the lowest clear local minimum from 390 to 750 nm, and its place is only rough.", "r²SCAN misplaces the f levels of La, so the transitions from or to them are unreliable.", "The lowest plasmon is taken as the first energy at which ε₁ rises through zero with an ε₂ under 2, or under 5 if that zero is sharp. The strongest peak of energy loss can lie far higher. Over 8 eV ε₁ often grazes zero, so the plasmon can be many eV wide, and another zero could have counted. Its energy hasn't been tested against measurement."], "structure": {"cell": {"a": 7.199, "b": 4.356, "c": 8.205}, "sites": [["La", "4c", 0.0357, 0.25, 0.1924], ["Pt", "4c", 0.2665, 0.25, 0.8891], ["Zn", "4c", 0.1446, 0.25, 0.5669]], "relaxed_in": "r²SCAN", "starting_structure": "a calculated one from the Alexandria database"}, "values": {"unscreened_plasma_energy_of_free_electrons_eV": 3.65, "least_unscreened_plasma_energy_over_polarisations_eV": 2.5, "polarisation_of_plasmon_and_onset": "along b", "lowest_plasmon_eV": 12.86, "interband_onset_eV": null, "reflectance_percent": {"450 nm": 41, "550 nm": 50, "633 nm": 52, "650 nm": 53}, "permittivity_at_633_nm": {"ε1": -2.6, "ε2": 13}, "dip_in_reflectance": {"wavelength_nm": 440, "reflectance_percent": 41}, "interband_ε2": {"0.5 eV": 77, "0.75 eV": 43, "1 eV": 41, "1.25 eV": 34, "1.5 eV": 20, "2 eV": 13, "3 eV": 11, "5 eV": 7.5}, "plasmonic_quality_−ε1/ε2_at_633_nm": 0.19, "colour_CIELAB": {"L*": 76, "a*": -1, "b*": 8, "C*": 8}, "sunlight_absorbed_by_an_opaque_piece_percent": 41, "daylight_through_a_10_nm_film_percent": 33, "width_of_hyperbolic_range_eV": 0.0, "absorption_of_a_small_sphere_in_water_um2_per_um3": {"400 to 700 nm": 20, "700 to 1350 nm": 5.6}, "mean_interband_ε2_from_800_to_2500_nm": 40}, "ground_state": {"method": "r²SCAN", "program": "dft", "energy_above_hull_meV_per_atom": 0, "magnetic_order": "none"}, "notes_on_the_results": {"notes": ["The free electrons' plasma energy is 3.65 eV (3.6 along a, 4.5 along b and 2.5 along c). The plasmon is given for light polarised along b, where the crystal conducts best. That polarisation's ε₁ first rises through zero at 2.68 eV, but with an ε₂ of 9.9 that is too damped to count as a plasmon. The lowest zero that is sharp, or has little loss, is the plasmon at 12.86 eV.", "For light polarised along b, the ε₂ of the transitions between bands is already over 1 at 0.3 eV, the lowest energy that is looked at, so no onset is given. A clear window, in which it stays under 1 just above the plasmon, is looked for only where the plasmon lies under 5 eV.", "At 633 nm, by axis, ε is 0.40 + 14i along a, −4.8 + 12i along b and −3.3 + 15i along c. Depending on the polarisation, it reflects 47% along a, 55% along b and 54% along c, a contrast of 8 points.", "The absorption of a small sphere of it in water has no strong, clear peak between 0.5 and 5 eV, but rises to 69 μm² per μm³ by 5 eV. The sphere's plasmon needs ε₁ near −3.5 and a small ε₂.", "From 3.23 eV to 4.03 eV, ε₁ is negative for one polarisation and positive for another, and that is the widest of several such stretches. But to count as hyperbolic it has to be larger in size than ε₂ in both, and no such range is 0.05 eV wide. Within that stretch it comes nearest at 3.36 eV, where ε is 1.3 + 14i along a, −1.8 + 12i along b and 1.6 + 11i along c."]}, "run_times": {"this_property": ["r²SCAN single point with independent-particle optics (12 atoms, 240 k-points, 120-point k-mesh for the optics, 226 bands, k·p interpolation between the k-points): 4.3 min on 4 vCPUs (Intel Xeon)."]}}